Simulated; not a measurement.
{"formula": "Ti2Al3", "space_group": "P4/m", "property": "orbital make-up of the electronic states", "method": {"name": "r²SCAN, with Löwdin's projections of the states", "program": "our DFT code", "known_error": "In our tests on 61 crystals, our DFT code and VASP agreed within 0.05 eV on a centre and 1 point on a share nine times in ten, but another choice of orbitals often changes a share by 10 to 60% of itself, and typically moves a centre by 0.1 eV, or by 0.3 for an early metal's d and 0.7 for a metal's p."}, "notes": ["Our DFT code projects the states on free atoms' orbitals, made orthogonal by Löwdin's method, and our own script averages over energy, so counts and shares are approximate.", "A shell's centre is the mean energy of the middle 80% of its filled states, over all its element's atoms, and its marks are the means around their 10% and 90% points. Its count includes its share of the bonds, so a formally empty shell has one too.", "Energies are from the Fermi level, and states are counted down to −17 eV. A shell may have gaps between its marks, so its centre is a mean and needn't be a level. Weight in a distant band can pull a mark far out, and the centre too.", "Densities of states are of both spins, and are converged to about 5%, except beside narrow peaks and in dips. Those at the Fermi level are averaged over about 0.1 eV, so beside a steep edge they take in its tail.", "The rest of the states lies in shells that aren't named, such as most elements' outer s, or in no orbital, as between the atoms. Most metals' empty p shells aren't projected on, so their neighbours' counts and shares take in part of that weight."], "caution": "The crystal's structure or ground state is in some doubt; see the notes after the results.", "structure": {"cell": {"a": 6.291, "c": 4.016}, "sites": [["Ti", "4j", 0.1975, 0.3798, 0], ["Al", "1a", 0, 0, 0], ["Al", "1d", 0.5, 0.5, 0.5], ["Al", "4k", 0.1014, 0.6903, 0.5]], "relaxed_in": "r²SCAN", "starting_structure": "a calculated one, made by putting other elements into a structure from the Materials Project or the Crystallography Open Database and relaxing it with the learned potential PET-OMat"}, "values": {"filled_shells": {"Ti 3d": {"electrons_per_atom": 3.0, "centre_eV": -1.47, "lower_mark_eV": -4.1, "upper_mark_eV": -0.3}, "Al 3p": {"electrons_per_atom": 2.3, "centre_eV": -3.31, "lower_mark_eV": -7.2, "upper_mark_eV": -0.9}}, "states_at_the_fermi_level_per_eV_per_atom": 0.59, "mean_states_per_eV_per_atom_in_ranges_from_the_fermi_level": {"−1.5 to 0 eV": 0.68, "−0.3 to 0 eV": 0.58, "0 to 0.3 eV": 0.49, "0 to 1.5 eV": 0.63}, "shares_at_the_fermi_level_percent": {"Ti 3d": 75, "Al 3p": 17, "the rest": 8}, "states_at_the_fermi_level_per_eV_per_atom_of_its_element": {"Ti 3d": 1.11, "Al 3p": 0.17}}, "ground_state": {"method": "r²SCAN", "program": "our DFT code", "energy_above_hull_meV_per_atom": 1, "magnetic_order": "none"}, "notes_on_the_results": {"notes": ["Within 1.5 eV of the Fermi level the density of states, per eV and atom and averaged over about 0.1 eV, is highest (1.06) at +1.45 eV. Within 1.5 eV of the Fermi level it is lowest (0.41) at +0.30 eV.", "The remaining notes are on the crystal's structure and ground state.", "Learned potentials relaxed some other structures of this formula and put them higher, and DFT didn't calculate them, so one may still be lower."]}, "run_times": {"this_property": ["Our DFT code, r²SCAN single point with density of states (10 atoms, 324 k-points, 1,936-point k-mesh for the density of states): 10 s on 16 vCPUs (AMD EPYC)."]}}